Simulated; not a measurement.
{"formula": "Pd14PtAg", "space_group": "Amm2", "property": "orbital make-up of the electronic states", "method": {"name": "r²SCAN, with Löwdin's projections of the states", "program": "our DFT code", "known_error": "In our tests on 61 crystals, our DFT code and VASP agreed within 0.05 eV on a centre and 1 point on a share nine times in ten, but another choice of orbitals often changes a share by 10 to 60% of itself, and typically moves a centre by 0.1 eV, or by 0.3 for an early metal's d and 0.7 for a metal's p."}, "notes": ["Our DFT code projects the states on free atoms' orbitals, made orthogonal by Löwdin's method, and our own script averages over energy, so counts and shares are approximate.", "A shell's centre is the mean energy of the middle 80% of its filled states, over all its element's atoms, and its marks are the means around their 10% and 90% points. Its count includes its share of the bonds, so a formally empty shell has one too.", "Energies are from the Fermi level, and states are counted down to −12 eV. A shell may have gaps between its marks, so its centre is a mean and needn't be a level. Weight in a distant band can pull a mark far out, and the centre too.", "Densities of states are of both spins, and are converged to about 5%, except beside narrow peaks and in dips. Those at the Fermi level are averaged over about 0.1 eV, so beside a steep edge they take in its tail.", "The rest of the states lies in shells that aren't named, such as most elements' outer s, or in no orbital, as between the atoms. Most metals' empty p shells aren't projected on, so their neighbours' counts and shares take in part of that weight.", "These states are calculated without spin–orbit coupling, which would split Pt 5d.", "The remaining notes are on the crystal's structure and ground state.", "The magnetic orders were compared without spin–orbit coupling, which is strong on Pt, and can change which is lowest."], "caution": "The crystal's structure or ground state is in some doubt; see the notes after the results.", "values": {"filled_shells": {"Pd 4d": {"electrons_per_atom": 9.3, "centre_eV": -2.52, "lower_mark_eV": -4.7, "upper_mark_eV": -0.5}, "Pt 5d": {"electrons_per_atom": 9.0, "centre_eV": -2.86, "lower_mark_eV": -5.1, "upper_mark_eV": -0.5}, "Ag 4d": {"electrons_per_atom": 9.8, "centre_eV": -4.23, "lower_mark_eV": -5.4, "upper_mark_eV": -1.7}}, "states_at_the_fermi_level_per_eV_per_atom": 1.22, "mean_states_per_eV_per_atom_in_ranges_from_the_fermi_level": {"−1.5 to 0 eV": 1.78, "−0.3 to 0 eV": 1.53, "0 to 0.3 eV": 1.1, "0 to 1.5 eV": 0.45}, "shares_at_the_fermi_level_percent": {"Pd 4d": 86, "Pt 5d": 7, "Ag 4d": 1, "the rest": 7}, "states_at_the_fermi_level_per_eV_per_atom_of_its_element": {"Pd 4d": 1.19, "Pt 5d": 1.38, "Ag 4d": 0.14}}, "structure": {"cell": {"a": 9.114, "b": 5.546, "c": 9.582}, "sites": [["Pd", "2a", 0, 0, 0], ["Pd", "2a", 0, 0, 0.5005], ["Pd", "4c", 0.2473, 0, 0.1666], ["Pd", "4c", 0.2511, 0, 0.6673], ["Pd", "4d", 0, 0.2502, 0.2501], ["Pd", "4e", 0.5, 0.2492, 0.0838], ["Pd", "8f", 0.2493, 0.2488, 0.9171], ["Pt", "2b", 0.5, 0, 0.8332], ["Ag", "2b", 0.5, 0, 0.3337]], "relaxed_in": "r²SCAN", "starting_structure": "a calculated one from the Alexandria database"}, "ground_state": {"method": "r²SCAN", "program": "our DFT code", "energy_above_hull_meV_per_atom": 25, "magnetic_order": "ferromagnetic"}, "notes_on_the_results": {"notes": ["Within 1.5 eV of the Fermi level the density of states, per eV and atom and averaged over about 0.1 eV, is highest (2.18) at −0.40 eV. Within 1.5 eV of the Fermi level it is lowest (0.22) at +1.05 eV.", "The remaining notes are on the crystal's structure and ground state.", "DFT often gives a metal weak moments that the real one lacks, so this one's may not be real."]}, "run_times": {"this_property": ["Our DFT code, r²SCAN single point with density of states (16 atoms, 256 k-points, 1,568-point k-mesh for the density of states, spin-polarised): 8.7 min on 16 vCPUs (Intel Xeon)."]}}